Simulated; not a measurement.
{"fragment": "cyclo[C(CH2CH3)CH2CH2CH2CH]", "formula": "C7H12", "face": "Ir(111)", "about": "Part of a network of reactions for the thermal atomic layer deposition of Ir on itself. The slab was cut from the crystal at rev-vdW-DF2's lattice (a = 3.859 Å), and is 11.1 Å thick, with its lowest 67% of atoms held. In rev-vdW-DF2's tests of this slab with Cl, CO and an adatom, a finer k-mesh than the energies' moved an energy of adsorption by up to 0.02 eV (1.0%), a wider cell (where the site was the same) by 0.05 eV (2.3%), and more held layers by 0.06 eV (2.9%), where the percentages are of those energies' mean size.", "method": "Plane-wave PAW DFT. rev-vdW-DF2 made the structures and vibrations, from starts that learned potentials proposed, and r²SCAN+rVV10, optB88-vdW and RPBE are single points on those structures. optB88-vdW is close kin to rev-vdW-DF2, so their agreement shows little, and RPBE has no dispersion, so it binds large fragments too weakly. A star marks what is adsorbed. Each fragment is alone in its cell on a clean face, where a film that grows is crowded and rough. Energies are electronic, with no zero-point energy unless they say so. The slab is Ir96, with its lowest 64 atoms held, in a cell of 1.03 nm² by 30 Å, with a dipole correction. Its k-mesh is 2×2 shifted for structures and 3×3 shifted for energies, which are extrapolated from a Gaussian smearing of 0.2 eV. Each energy had a search for lower electronic states. rev-vdW-DF2's also tested for a magnet, and the other methods have spin only where it found one. Free molecules and solids were relaxed in rev-vdW-DF2 too, in cells and meshes of their own, and each method has one cutoff for them and the slab. Atoms count as bonded within 1.22 times the sum of their covalent radii plus 0.1 Å, and hollows of different stacking aren't told apart. Wavenumbers are with the slab held still, so by the reduced mass the stretch of a bond to one of its atoms is too low, by up to about half where that atom is much the lighter.", "search": "The learned potential PET-MAD relaxed 64 starts, which were made by docking it at random sites. It then tried 32 changes to the lowest. Another learned potential relaxed 96 more starts. DFT relaxed 4 of the proposed structures.", "known_errors": ["Against 9 binding energies of H, O and small molecules on Ru, Rh and Ir, derived from measurements, the mean absolute error was 0.33 eV (29% of the mean size) in rev-vdW-DF2, 0.49 (43%) in r²SCAN+rVV10, 0.33 (29%) in optB88-vdW and 0.29 (25%) in RPBE. In rev-vdW-DF2, all of them were too strong. RPBE's error is mostly that of NH₃ and two alkanes, which it binds too weakly or not at all. In rev-vdW-DF2, 7 differences between them of over 0.2 eV (0.61 on average) were 25% off, and 100% had the right sign. So rev-vdW-DF2 missed our pass mark (0.2 eV and 25%, with differences under 50% off and 85% right in sign). Trends between faces are barely tested. No measured case had a halogen, a precursor or a large ligand, or was on Mo or a compound.", "A random 75 early fragments were searched again, about three times as hard and from another seed. In rev-vdW-DF2 that found a state over 0.1 eV lower (3% of a mean formation energy) in 6 of them, by at most 0.8 eV. The larger ones among them had had about 50 to 65 starts on PET-MAD, where later ones have 112."], "adsorption_energy_eV": {"reaction": "cyclo[C(CH2CH3)CH2CH2CH2CH](g) → cyclo[C(CH2CH3)CH2CH2CH2CH]*", "rev-vdW-DF2": -1.49, "r²SCAN+rVV10": -1.83, "optB88-vdW": -1.48, "RPBE": 0.36, "range": "2.19 eV, 170% of their mean size (0.35 eV without RPBE)", "signs": "differ, but only by RPBE's"}, "formation_energy_eV": {"reaction": "7 CH4(g) → cyclo[C(CH2CH3)CH2CH2CH2CH]* + 8 H2(g)", "rev-vdW-DF2": 4.39, "r²SCAN+rVV10": 4.82, "optB88-vdW": 4.4, "RPBE": 7.15, "range": "2.76 eV, 53% of their mean size (0.43 eV without RPBE)", "signs": "agree"}, "desorption": {"about": "Whole, by detailed balance with an ideal gas, assuming that every collision sticks with no barrier, on 15 sites a nm². It may react sooner. The adsorbate's atoms vibrate harmonically on a rigid slab, with imaginary modes and those under 50 cm⁻¹ raised to that, which understates the entropy of what is loosely bound.", "°C": [200, 300, 400], "rev-vdW-DF2_zero_point_change_on_adsorbing_eV": -0.06, "free_energy_of_adsorption_at_10_Pa_eV": {"rev-vdW-DF2": [-0.1, 0.2, 0.49], "r²SCAN+rVV10": [-0.45, -0.15, 0.15], "optB88-vdW": [-0.09, 0.2, 0.5]}, "log10_rate_constant_per_s": {"rev-vdW-DF2": [2.8, 5.6, 7.5], "r²SCAN+rVV10": [-0.8, 2.6, 4.9], "optB88-vdW": [2.9, 5.7, 7.6], "range": [3.7, 3.1, 2.7]}, "unbound_at_this_structure_or_too_weakly_bound_for_a_rate_in": ["RPBE"]}, "in_rev-vdW-DF2": {"bonded": "C to 1 Ir (×2)", "bonds_to_the_slab_Å": {"C8–Ir(s)": [2.2], "C9–Ir(s)": [2.14]}, "own_bonds_Å": {"C1–C5": 1.52, "C5–C8": 1.53, "C8–C9": 1.53, "C9–C11": 1.53, "C11–C14": 1.52, "C8–C17": 1.55, "C14–C17": 1.52}, "bader_charge_e": -0.06, "bader_charges_e": {"C1": 0.01, "C5": 0.05, "C8": -0.09, "C9": -0.11, "C11": 0.04, "C14": 0.02, "C17": 0.03}, "work_function_eV": {"clean": 5.75, "with_it": 4.7}, "d_band_centre_of_the_bonded_atoms_when_clean_eV": -2.13, "largest_move_of_a_slab_atom_Å": 0.18, "wavenumbers_cm-1": "66 96 102 125 176 197 203 231 282 319 368 459 516 566 628 728 772 812 827 903 905 925 958 990 1011 1017 1043 1060 1088 1112 1131 1183 1207 1233 1243 1266 1287 1299 1350 1377 1386 1391 1404 1417 1421 2495 2757 2786 2869 2884 2887 2936 2951 2958 2965 2984 3012", "poses_and_their_eV_above_it_on_the_structures_mesh": [["C to 1 Ir (×2)", 0.0], ["C to 1 Ir (×2)", 0.04], ["C to 1 Ir (×2)", 0.08]], "structure_Å": "C1 0.00 0.00 3.19; H2 1.00 -0.04 3.65; H3 -0.71 -0.56 3.82; H4 0.08 -0.56 2.23; C5 -0.47 1.43 2.96; H6 -0.70 1.88 3.95; H7 -1.44 1.41 2.42; C8 0.49 2.40 2.27; C9 -0.15 3.79 2.18; H10 -1.20 3.78 2.51; C11 0.72 4.74 3.01; H12 0.33 4.76 4.04; H13 0.71 5.78 2.65; C14 2.09 4.09 3.00; H15 2.79 4.46 3.77; H16 2.63 4.34 2.03; C17 1.81 2.60 3.06; H18 1.62 2.32 4.12; H19 2.64 1.97 2.71; Ir(s) 0.93 1.89 0.18; Ir(s) -0.40 4.25 0.11"}, "run_times": ["a search for a fragment's poses with the learned potential PET-MAD (115 atoms): 350 s on 16 vCPUs (AMD EPYC).", "relaxations with a learned potential, and not DFT (115 atoms): 18 s on one shared H100.", "rev-vdW-DF2 relaxation of a slab, 5 runs (96 to 115 atoms): 58 to 263 s each on 16 vCPUs (AMD EPYC).", "rev-vdW-DF2 single point on a slab, with a search for lower electronic states, 3 runs (96 to 115 atoms): 37 to 456 s each on 16 vCPUs (AMD EPYC).", "r²SCAN+rVV10 single point on a slab, with a search for lower electronic states, 2 runs (96 to 115 atoms): 259 to 276 s each on 16 vCPUs (AMD EPYC).", "optB88-vdW single point on a slab, with a search for lower electronic states, 2 runs (96 to 115 atoms): 70 to 85 s each on 16 vCPUs (AMD EPYC).", "RPBE single point on a slab, with a search for lower electronic states, 2 runs (96 to 115 atoms): 52 to 66 s each on 16 vCPUs (AMD EPYC).", "rev-vdW-DF2 force constants of an adsorbate by finite differences in the DFT code, 4 runs (115 atoms): 604 to 769 s each on 16 vCPUs (AMD EPYC)."]}